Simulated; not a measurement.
{"formula": "V4CoRh4", "space_group": "I4/mmm", "property": "magnetic ground state among collinear orders", "method": {"name": "r²SCAN", "program": "dft", "known_error": "On metals of V to Ni other than oxides and halides in our tests, it told rightly whether a magnet has a net moment or is an antiferromagnet in 82 of 96, made strong magnets' net moments 14% too large on average, and gave moments to 13 of 22 that have no magnetic order. Its competing phases and elements may have used any of our builds. Put on one zero, their energies agreed within 0.13 meV per atom in nine of ten, but about one magnetic run in fifty ended in another state."}, "notes": ["The moments are spins alone, and a site's is that within a sphere whose radius is about 0.4 of its atom's shortest bond.", "The polarisation is averaged over about 0.1 eV.", "Moments that are too large can reverse the polarisation's sign, as they do in iron.", "r²SCAN puts the magnetic metals Cr, Fe and Co too low in energy beside many of their compounds, so one that has been made can seem unstable, most of all where that element is among its competing phases.", "In our tests r²SCAN made most magnetic metals' net moments too large, a few by over half. A weak moment can be several times too large, and even a large one may not be real."], "caution": "Some of these results are doubtful; see the notes after them.", "values": {"magnetic_order": "ferrimagnetic", "kind_of_order_is_decided_in_this_method": false, "net_moment_μB_per_formula_unit": 1.23, "magnetisation_T": 0.12, "site_moments_μB": {"V": 0.59, "Co": -1.38, "Rh": -0.04}, "spin_polarisation_at_fermi_level_percent": 39, "list_of_orders": [{"order": "the ground state's order (spins opposed in all of the Co–V pairs at 2.58 Å and none of the V–V pairs at 2.74 Å)", "energy_meV_per_magnetic_atom": 0}, {"order": "spins opposed in all of the Co–V pairs at 2.58 Å and half of the V–V pairs at 2.74 Å", "energy_meV_per_magnetic_atom": 1.5}, {"order": "spins opposed in none of the Co–V pairs at 2.58 Å and all of the V–V pairs at 2.74 Å (0.3 μB on V)", "energy_meV_per_magnetic_atom": 7.7}]}, "structure": {"cell": {"a": 8.038, "c": 3.68}, "sites": [["V", "8i", 0.321, 0, 0], ["Co", "2a", 0, 0, 0], ["Rh", "8h", 0.3359, 0.3359, 0]], "relaxed_in": "r²SCAN", "starting_structure": "a calculated one from the Alexandria database"}, "ground_state": {"method": "r²SCAN", "program": "dft", "energy_above_hull_meV_per_atom": 104}, "notes_on_the_results": {"notes": ["By their coarse meshes of k-points, the list's energies can be several meV off.", "The magnetic order is undecided, since the lowest states are too close to rank with confidence. One of them has opposed spins and no net moment, and the values are for another. Spins are opposed in all of the Co–V pairs at 2.58 Å and in none of the V–V pairs at 2.74 Å.", "This is the lowest state found from 13 collinear starts. The list's distances and energies, per V or Co atom, are from rougher runs with fewer k-points, on the structure relaxed from parallel spins. Some spins of a parallel start turned over by themselves, so there is no relaxed parallel state to compare with. The list leaves out further states, from +9.4 up."]}}